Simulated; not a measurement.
{"material": "amorphous Si₀.₇In₀.₃O₁.₈₅ on monolayer MoS₂", "family": "amorphous insulators on monolayer channels", "design": {"channel": "MoS2", "host": "Si", "guest": "In", "share": 0.3, "nitrogen": 0}, "what": "one periodic stack of amorphous Si₀.₇In₀.₃O₁.₈₅ and monolayer MoS₂, with two interfaces", "formula": "In14Mo12H8O89S24Si32", "method": "A stack is periodic, with one perfect trigonal prismatic sheet of 12 formula units between the two faces of a film of the insulator. The film was melted and quenched alone by the learned potential PET-MAD, with every mass set to 25 u, and four hydrogens on each face, which extra anions balance (two H₂O in an oxide). Restraints kept it within 21 Å, the anions apart, and each hydrogen on an anion near its face. That potential, with D3's dispersion, laid the sheet on the film and set the stack's height. Then r²SCAN+rVV10 relaxed its atoms for up to about eight steps at Γ, and r²SCAN at one other k-point lined up the sheet and the film's middle by the potentials at their atoms. The insulator's edges are medians over 6 cells of the glass alone, which PET-MAD quenched and r²SCAN relaxed. They are from PBE0 with 1/ε∞ of exact exchange, in one snapshot of PET-MAD's zero-point and 300 K vibrations. The sheet is cut from the 2H crystal, as r²SCAN+rVV10 relaxes that. Its edges are the free sheet's in HSE06, each moved as spin–orbit coupling moves r²SCAN's. The code is our DFT code, but for the crystal, the spin–orbit shifts and the glass's ε∞, which are VASP's.", "check_against_measurements": {"summary": "This method failed its check, against 20 barriers for holes by photoemission on MoS₂ and WS₂ of one or more layers. A change of insulator was 1.31 eV off (root mean square), where 0.5 was allowed and predicting no change gives 1.28. The values were 1.0 eV off, and the worst, one each of TiO₂ and ZnO, 2.5 eV. Three changes of channel on silica were 0.95 eV off, against 0.57. Six conduction edges by internal photoemission were from 0.4 eV too low to 1.4 eV too high. These figures are from before hydrogen was tethered to the anions in the melt. The channel's gap, which the barrier for electrons subtracts, is unchecked, as are the density, the permittivity and the bonds.", "properties": {}}, "caveats": ["The barriers rest on the dipoles of the film's faces, which the potential and the assumed amount of hydrogen set, and the standard errors leave that out. The potential feels no long-range field, and nothing keeps a film unpolarised. So a stack's barriers are for the film's middle, between faces whose own can differ by 2 eV. An insulator that is grown on a sheet may meet it quite differently, and its screening of the sheet's gap isn't included.", "A stack has a gap if r²SCAN gives it over 0.3 eV at its one k-point. The others are averaged in, and the mean is unsound if they are the majority.", "By our own rule, a cell is partly crystallised if its cations' strongest Bragg peak is over half a perfect crystal's. Glassy ones have 0.15 to 0.4 of it, and some lie between.", "The hybrid's gaps of these glasses can miss those of real films by about 2 eV either way. Silica's is 9.9 eV against a measured 8.9 (Afanas'ev and Stesmans, 2000).", "The quick quench leaves defects in some films, such as molecules of water, or silicon with under four anions."], "against_photoemission": "This very pair wasn't compared. In the check's SiO₂ on monolayer MoS₂, the insulator's conduction edge over the channel's valence edge is 1.41 eV above one group's measured value. In the check's SiO₂ on multilayer MoS₂, the insulator's conduction edge over the channel's valence edge is 0.97 eV above one group's measured value. This design may miss by another amount.", "this_stack": {"electron_barrier_ev": 1.093, "hole_barrier_ev": 3.196, "r2scan_gap_at_one_k_point_ev": 1.897}, "mean_of_all_stacks": {"electron_barrier_ev": 0.932, "hole_barrier_ev": 3.357, "percent_with_a_gap": 100.0}, "partly_crystallised": false, "strongest_bragg_peak_of_the_cations": 0.214, "closest_pair_across_without_hydrogen": {"atoms": "S–In", "angstrom": 2.92}, "hydrogens_on_no_anion": 0, "oxygens_with_two_or_more_hydrogens": 1, "silicons_with_under_four_anions": 0, "quench_ps": 14.1, "structure_from_learned_potential": {"lattice_angstrom": [[11.0, 0.0, 0.0], [-5.5, 9.526, 0.0], [0.0, 0.0, 26.854]], "sites_fractional": [["Mo", 0.1707, 0.6648, 0.0498], ["S", 0.8375, 0.332, 0.9907], ["S", 0.8372, 0.3314, 0.1066], ["Mo", 0.3364, 0.9974, 0.0493], ["S", 0.0048, 0.6661, 0.9918], ["S", 0.003, 0.6645, 0.1074], ["Mo", 0.1696, 0.1635, 0.0488], ["S", 0.8376, 0.8301, 0.9909], ["S", 0.8368, 0.8322, 0.1069], ["Mo", 0.3387, 0.4988, 0.0496], ["S", 0.0037, 0.1648, 0.9904], ["S", 0.9997, 0.1628, 0.1054], ["Mo", 0.5042, 0.8314, 0.0496], ["S", 0.1725, 0.4988, 0.9926], ["S", 0.1702, 0.4971, 0.1075], ["Mo", 0.5055, 0.3319, 0.0483], ["S", 0.169, 0.9963, 0.9915], ["S", 0.1692, 0.9977, 0.1075], ["Mo", 0.6712, 0.6646, 0.0493], ["S", 0.3373, 0.332, 0.9909], ["S", 0.34, 0.3321, 0.1058], ["Mo", 0.8355, 0.9967, 0.048], ["S", 0.5047, 0.6651, 0.992], ["S", 0.5052, 0.6652, 0.1075], ["Mo", 0.6705, 0.1646, 0.0487], ["S", 0.337, 0.8308, 0.9917], ["S", 0.3377, 0.832, 0.1076], ["Mo", 0.8372, 0.4982, 0.0489], ["S", 0.503, 0.1635, 0.9908], ["S", 0.5045, 0.1656, 0.1066], ["Mo", 0.0033, 0.831, 0.0495], ["S", 0.6714, 0.4992, 0.9907], ["S", 0.6709, 0.4977, 0.1067], ["Mo", 0.0032, 0.3312, 0.0487], ["S", 0.6691, 0.9971, 0.9906], ["S", 0.6712, 0.9991, 0.1069], ["O", 0.965, 0.6834, 0.6086], ["In", 0.0746, 0.0444, 0.2201], ["Si", 0.0228, 0.4054, 0.6766], ["Si", 0.6899, 0.2016, 0.4357], ["Si", 0.9483, 0.7464, 0.6607], ["O", 0.1829, 0.6633, 0.2582], ["Si", 0.299, 0.1625, 0.3245], ["O", 0.5497, 0.1052, 0.4683], ["O", 0.1169, 0.7254, 0.7725], ["O", 0.0426, 0.3219, 0.4489], ["O", 0.5421, 0.0075, 0.6912], ["Si", 0.6902, 0.1825, 0.8356], ["O", 0.9114, 0.8731, 0.7656], ["O", 0.978, 0.0625, 0.4269], ["O", 0.7585, 0.5668, 0.5012], ["O", 0.4221, 0.1262, 0.7457], ["O", 0.8647, 0.6125, 0.3947], ["O", 0.0618, 0.5345, 0.8971], ["O", 0.8675, 0.2752, 0.6841], ["O", 0.9592, 0.5164, 0.5349], ["O", 0.3339, 0.3692, 0.6195], ["Si", 0.5711, 0.7636, 0.5235], ["Si", 0.2515, 0.1656, 0.8429], ["In", 0.0331, 0.27, 0.8238], ["O", 0.8276, 0.7902, 0.6535], ["In", 0.5282, 0.855, 0.8372], ["Si", 0.7973, 0.0652, 0.5604], ["O", 0.4213, 0.1237, 0.3394], ["O", 0.5802, 0.9912, 0.293], ["O", 0.4382, 0.9022, 0.6056], ["Si", 0.5524, 0.8453, 0.2701], ["O", 0.3552, 0.325, 0.7165], ["Si", 0.5058, 0.0387, 0.7479], ["Si", 0.0717, 0.5977, 0.3046], ["O", 0.8429, 0.0148, 0.6099], ["O", 0.4301, 0.713, 0.3037], ["O", 0.7113, 0.4163, 0.6057], ["O", 0.7497, 0.1794, 0.5757], ["O", 0.4512, 0.7825, 0.2195], ["O", 0.6024, 0.6533, 0.5573], ["O", 0.6825, 0.2925, 0.207], ["Si", 0.9756, 0.5975, 0.7476], ["O", 0.1576, 0.3839, 0.6834], ["O", 0.3366, 0.1568, 0.4785], ["Si", 0.5445, 0.3003, 0.3606], ["O", 0.9458, 0.8692, 0.2522], ["O", 0.41, 0.3261, 0.336], ["O", 0.6106, 0.3952, 0.7501], ["O", 0.6562, 0.1312, 0.776], ["O", 0.6742, 0.9273, 0.5333], ["Si", 0.2098, 0.5769, 0.8685], ["Si", 0.1718, 0.3743, 0.4095], ["O", 0.2869, 0.342, 0.4338], ["O", 0.1259, 0.182, 0.8655], ["O", 0.388, 0.824, 0.4062], ["Si", 0.3466, 0.8225, 0.5564], ["O", 0.6192, 0.739, 0.8782], ["Si", 0.4748, 0.8556, 0.6582], ["Si", 0.8127, 0.5871, 0.339], ["In", 0.7476, 0.3587, 0.5375], ["O", 0.9313, 0.6079, 0.2978], ["In", 0.5012, 0.3592, 0.5986], ["O", 0.5155, 0.2535, 0.665], ["O", 0.1623, 0.4904, 0.8144], ["O", 0.053, 0.5142, 0.7241], ["O", 0.637, 0.2057, 0.3795], ["O", 0.7441, 0.93, 0.8088], ["In", 0.9335, 0.579, 0.4598], ["O", 0.2547, 0.1472, 0.2669], ["O", 0.1424, 0.6714, 0.4507], ["O", 0.3455, 0.7311, 0.6857], ["O", 0.0295, 0.4827, 0.6249], ["O", 0.9925, 0.7942, 0.8648], ["Si", 0.234, 0.6841, 0.4027], ["O", 0.604, 0.7011, 0.4718], ["O", 0.6672, 0.5601, 0.8281], ["O", 0.2887, 0.7491, 0.8613], ["O", 0.4163, 0.7427, 0.5271], ["O", 0.0117, 0.431, 0.312], ["O", 0.582, 0.0472, 0.8681], ["O", 0.7846, 0.3505, 0.4621], ["O", 0.9878, 0.1385, 0.7647], ["O", 0.1371, 0.1371, 0.6685], ["O", 0.7852, 0.9693, 0.7068], ["In", 0.6964, 0.2401, 0.6454], ["O", 0.6511, 0.309, 0.8396], ["O", 0.527, 0.3393, 0.4184], ["O", 0.7771, 0.1186, 0.4344], ["O", 0.164, 0.0684, 0.3595], ["O", 0.5478, 0.4431, 0.2233], ["O", 0.8621, 0.5125, 0.7911], ["O", 0.2403, 0.5366, 0.3963], ["O", 0.9067, 0.9925, 0.3308], ["Si", 0.3251, 0.652, 0.2534], ["O", 0.5978, 0.8193, 0.6452], ["O", 0.9196, 0.1334, 0.5181], ["Si", 0.4049, 0.3164, 0.4573], ["O", 0.0999, 0.2636, 0.3616], ["O", 0.8531, 0.2511, 0.8502], ["Si", 0.4743, 0.2797, 0.7203], ["Si", 0.8312, 0.853, 0.2939], ["Si", 0.7666, 0.8958, 0.6528], ["O", 0.0973, 0.8663, 0.6804], ["In", 0.1141, 0.0157, 0.7276], ["In", 0.8071, 0.7788, 0.834], ["O", 0.891, 0.6222, 0.7038], ["Si", 0.4311, 0.0999, 0.5059], ["O", 0.1624, 0.2242, 0.1871], ["O", 0.3842, 0.3142, 0.8286], ["Si", 0.0357, 0.5975, 0.5856], ["O", 0.3177, 0.5361, 0.8933], ["In", 0.3391, 0.3542, 0.2272], ["O", 0.2781, 0.4951, 0.2399], ["Si", 0.6945, 0.4404, 0.8024], ["O", 0.5166, 0.2124, 0.5499], ["O", 0.3362, 0.9409, 0.5239], ["O", 0.6755, 0.4288, 0.3314], ["Si", 0.8506, 0.984, 0.7611], ["O", 0.7708, 0.7057, 0.3227], ["Si", 0.9284, 0.1572, 0.4586], ["Si", 0.6251, 0.5854, 0.5047], ["O", 0.1929, 0.0412, 0.7992], ["In", 0.2772, 0.6607, 0.7553], ["Si", 0.243, 0.3019, 0.6695], ["In", 0.4858, 0.978, 0.3577], ["In", 0.2037, 0.869, 0.8313], ["O", 0.4842, 0.4266, 0.5033], ["In", 0.4523, 0.5225, 0.8412], ["O", 0.7019, 0.8516, 0.2646], ["O", 0.4046, 0.8985, 0.7798], ["Si", 0.0308, 0.0919, 0.3694], ["O", 0.2999, 0.0695, 0.8801], ["O", 0.4503, 0.671, 0.7934], ["O", 0.1955, 0.7059, 0.5732], ["O", 0.1592, 0.6942, 0.3517], ["H", 0.7261, 0.2882, 0.2375], ["H", 0.586, 0.4914, 0.2544], ["H", 0.6383, 0.3481, 0.2149], ["H", 0.0722, 0.3911, 0.3136], ["H", 0.3987, 0.1091, 0.8879], ["H", 0.9722, 0.7176, 0.8873], ["H", 0.612, 0.7314, 0.9142], ["H", 0.9788, 0.4468, 0.8881]]}, "structure_after_r2scan": {"lattice_angstrom": [[11.0, 0.0, 0.0], [-5.5, 9.526, 0.0], [0.0, 0.0, 26.854]], "sites_fractional": [["Mo", 0.1801, 0.6562, 0.0543], ["S", 0.8471, 0.3222, 0.9956], ["S", 0.8461, 0.3225, 0.1121], ["Mo", 0.3467, 0.9894, 0.0547], ["S", 0.014, 0.6582, 0.9963], ["S", 0.0122, 0.6538, 0.1127], ["Mo", 0.1806, 0.1575, 0.0547], ["S", 0.8472, 0.8226, 0.9962], ["S", 0.8444, 0.822, 0.1128], ["Mo", 0.3476, 0.4898, 0.0542], ["S", 0.0141, 0.1564, 0.9961], ["S", 0.0124, 0.1556, 0.1125], ["Mo", 0.5135, 0.823, 0.0543], ["S", 0.1802, 0.4889, 0.9971], ["S", 0.1803, 0.4892, 0.1127], ["Mo", 0.5141, 0.3231, 0.0531], ["S", 0.1787, 0.9889, 0.9975], ["S", 0.179, 0.9905, 0.1139], ["Mo", 0.6799, 0.6556, 0.0541], ["S", 0.3459, 0.3229, 0.9955], ["S", 0.3501, 0.3251, 0.1117], ["Mo", 0.8463, 0.9893, 0.0541], ["S", 0.5135, 0.6564, 0.9961], ["S", 0.5139, 0.6564, 0.1125], ["Mo", 0.6801, 0.1559, 0.0538], ["S", 0.3469, 0.8233, 0.996], ["S", 0.3468, 0.8224, 0.1123], ["Mo", 0.8468, 0.489, 0.0535], ["S", 0.5125, 0.1545, 0.9956], ["S", 0.5143, 0.1573, 0.112], ["Mo", 0.0122, 0.8221, 0.0553], ["S", 0.6808, 0.4902, 0.995], ["S", 0.6809, 0.4887, 0.1114], ["Mo", 0.0131, 0.3225, 0.0544], ["S", 0.68, 0.9888, 0.9958], ["S", 0.6801, 0.9899, 0.1125], ["O", 0.9525, 0.6805, 0.6091], ["In", 0.1156, 0.0185, 0.2174], ["Si", 0.0262, 0.4123, 0.6753], ["Si", 0.696, 0.2056, 0.4322], ["Si", 0.9416, 0.745, 0.6615], ["O", 0.1846, 0.6806, 0.2526], ["Si", 0.2957, 0.1343, 0.318], ["O", 0.5448, 0.1093, 0.4588], ["O", 0.1138, 0.7272, 0.7737], ["O", 0.0389, 0.3185, 0.4494], ["O", 0.5401, 0.012, 0.6908], ["Si", 0.6884, 0.1848, 0.8355], ["O", 0.9052, 0.8694, 0.7664], ["O", 0.9777, 0.0607, 0.4244], ["O", 0.7552, 0.5793, 0.4994], ["O", 0.4159, 0.1255, 0.7458], ["O", 0.8472, 0.601, 0.3897], ["O", 0.0597, 0.5298, 0.8975], ["O", 0.8714, 0.2809, 0.6829], ["O", 0.9553, 0.5206, 0.5344], ["O", 0.3307, 0.3609, 0.6186], ["Si", 0.5599, 0.7627, 0.5225], ["Si", 0.2467, 0.164, 0.8446], ["In", 0.0318, 0.2718, 0.8229], ["O", 0.8184, 0.7862, 0.6558], ["In", 0.5253, 0.8557, 0.8383], ["Si", 0.7949, 0.0607, 0.5602], ["O", 0.4333, 0.1345, 0.3464], ["O", 0.5796, 0.0135, 0.2929], ["O", 0.4327, 0.9065, 0.6052], ["Si", 0.5593, 0.8727, 0.2673], ["O", 0.3545, 0.3284, 0.7164], ["Si", 0.5021, 0.0403, 0.7482], ["Si", 0.0758, 0.6161, 0.2998], ["O", 0.8419, 0.0101, 0.6097], ["O", 0.4282, 0.748, 0.3028], ["O", 0.7075, 0.4083, 0.6065], ["O", 0.7497, 0.1757, 0.5773], ["O", 0.4584, 0.8014, 0.2173], ["O", 0.587, 0.6474, 0.5546], ["O", 0.6592, 0.287, 0.2124], ["Si", 0.9743, 0.5981, 0.7482], ["O", 0.1602, 0.3892, 0.6817], ["O", 0.34, 0.1637, 0.4703], ["Si", 0.5694, 0.3012, 0.3575], ["O", 0.9316, 0.8689, 0.243], ["O", 0.3781, 0.3026, 0.3093], ["O", 0.6084, 0.3934, 0.75], ["O", 0.6526, 0.1347, 0.7757], ["O", 0.6657, 0.9246, 0.5345], ["Si", 0.2084, 0.5761, 0.8693], ["Si", 0.1604, 0.3731, 0.4068], ["O", 0.2818, 0.3452, 0.4278], ["O", 0.1198, 0.181, 0.8656], ["O", 0.3741, 0.8205, 0.4088], ["Si", 0.3422, 0.8311, 0.555], ["O", 0.6165, 0.7401, 0.8799], ["Si", 0.4702, 0.8592, 0.6575], ["Si", 0.8046, 0.5918, 0.333], ["In", 0.7515, 0.3529, 0.5394], ["O", 0.9344, 0.6244, 0.2953], ["In", 0.4983, 0.3517, 0.5973], ["O", 0.5107, 0.2505, 0.6652], ["O", 0.1649, 0.4925, 0.8143], ["O", 0.0541, 0.5173, 0.7243], ["O", 0.6746, 0.2418, 0.3764], ["O", 0.74, 0.9305, 0.8091], ["In", 0.9138, 0.5761, 0.4571], ["O", 0.255, 0.033, 0.2707], ["O", 0.1207, 0.6698, 0.4464], ["O", 0.342, 0.7362, 0.6861], ["O", 0.0364, 0.4942, 0.6242], ["O", 0.9859, 0.7949, 0.8673], ["Si", 0.2194, 0.6823, 0.4014], ["O", 0.5941, 0.7061, 0.4698], ["O", 0.6634, 0.5611, 0.827], ["O", 0.2863, 0.749, 0.8613], ["O", 0.4051, 0.7424, 0.5276], ["O", 0.0177, 0.4499, 0.3073], ["O", 0.5824, 0.0494, 0.8682], ["O", 0.7809, 0.349, 0.4642], ["O", 0.9858, 0.1353, 0.7651], ["O", 0.133, 0.1375, 0.6708], ["O", 0.7812, 0.9697, 0.7072], ["In", 0.6913, 0.2331, 0.648], ["O", 0.6491, 0.3111, 0.8401], ["O", 0.5212, 0.3538, 0.4063], ["O", 0.7762, 0.1162, 0.4343], ["O", 0.1692, 0.0767, 0.3585], ["O", 0.5569, 0.4702, 0.2107], ["O", 0.8599, 0.5114, 0.7912], ["O", 0.2211, 0.5348, 0.3931], ["O", 0.9144, 0.9959, 0.3265], ["Si", 0.3292, 0.6735, 0.2508], ["O", 0.5935, 0.8232, 0.6446], ["O", 0.9147, 0.1242, 0.5171], ["Si", 0.4041, 0.3223, 0.4484], ["O", 0.0872, 0.2638, 0.3593], ["O", 0.8524, 0.2551, 0.8486], ["Si", 0.4709, 0.2798, 0.7204], ["Si", 0.8331, 0.8613, 0.2882], ["Si", 0.7617, 0.8951, 0.6535], ["O", 0.0912, 0.8665, 0.6801], ["In", 0.1102, 0.0135, 0.7294], ["In", 0.8022, 0.7795, 0.8357], ["O", 0.8883, 0.6218, 0.7046], ["Si", 0.4335, 0.1075, 0.4987], ["O", 0.1884, 0.2195, 0.205], ["O", 0.3798, 0.3123, 0.8297], ["Si", 0.0316, 0.6042, 0.5848], ["O", 0.3175, 0.5375, 0.8942], ["In", 0.3606, 0.3765, 0.2395], ["O", 0.2926, 0.5168, 0.2431], ["Si", 0.6926, 0.4414, 0.8025], ["O", 0.5198, 0.2197, 0.5432], ["O", 0.3436, 0.9517, 0.5203], ["O", 0.6683, 0.4328, 0.3218], ["Si", 0.8465, 0.9817, 0.7616], ["O", 0.7649, 0.7118, 0.3175], ["Si", 0.9271, 0.1521, 0.4574], ["Si", 0.6164, 0.5881, 0.5008], ["O", 0.1898, 0.039, 0.8009], ["In", 0.2773, 0.6646, 0.7561], ["Si", 0.2412, 0.3016, 0.6694], ["In", 0.4352, 0.9389, 0.3481], ["In", 0.1954, 0.8657, 0.8344], ["O", 0.4815, 0.4289, 0.4953], ["In", 0.4484, 0.5216, 0.8417], ["O", 0.7017, 0.8684, 0.2635], ["O", 0.4042, 0.8993, 0.7798], ["Si", 0.0326, 0.0948, 0.3664], ["O", 0.2899, 0.0656, 0.8825], ["O", 0.4499, 0.6722, 0.7939], ["O", 0.1868, 0.7242, 0.5712], ["O", 0.172, 0.7151, 0.3465], ["H", 0.6996, 0.2849, 0.2435], ["H", 0.6207, 0.5556, 0.2272], ["H", 0.6298, 0.3572, 0.2163], ["H", 0.0775, 0.4094, 0.305], ["H", 0.3849, 0.1043, 0.895], ["H", 0.9664, 0.7267, 0.8934], ["H", 0.6097, 0.733, 0.916], ["H", 0.9749, 0.4478, 0.8856]]}, "definitions": "The barrier for holes is the channel's valence edge less the insulator's, and that for electrons is the insulator's conduction edge less the channel's. By our own rule, the glass's valence edge passes over one filled level for every 20 anions, which in oxides usually puts it 0.2 to 0.7 eV under the highest, and with nitrogen can put it further. Its conduction edge passes over up to as many empty levels that are spread over fewer than ten atoms.", "run_times": ["r²SCAN and HSE06 on the channel in our DFT code, 2 runs (3 to 12 atoms): 8 to 30 s each on 16 vCPUs (AMD EPYC, Intel Xeon).", "melt, quench and vibrations of the glass with PET-MAD, 6 runs (114 atoms): 982 to 2,433 s each on 4 vCPUs (AMD EPYC, Intel Xeon).", "r²SCAN relaxation of the glass in our DFT code, 6 runs (114 atoms): 169 to 871 s each on 16 vCPUs (AMD EPYC).", "levels of the glass in our DFT code, once with HSE06 and twice with dielectric-dependent PBE0, 6 runs (114 atoms): 224 to 429 s each on 16 vCPUs (AMD EPYC, Intel Xeon).", "melt and quench of the film with PET-MAD, 16 runs (143 atoms): 878 to 2,647 s each on 4 vCPUs (AMD EPYC, Intel Xeon).", "relaxation of the sheet on the film with PET-MAD and D3, 16 runs (179 atoms): 324 to 629 s each on 4 vCPUs (AMD EPYC).", "r²SCAN+rVV10 relaxation of the stack in our DFT code, 16 runs (179 atoms): 56 to 141 s each on 16 vCPUs (AMD EPYC, Intel Xeon)."]}